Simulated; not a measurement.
{"formula": "Sr2Zn3Al", "space_group": "Cm", "property": "optical response and colour of a metal", "method": {"name": "r²SCAN", "program": "dft", "known_error": "In our tests on 21 metals, its reflectance near 633 nm missed the measured one by 4 percentage points in the median, but by 19 to 28 in copper, TiN and AuAl₂, and in an earlier test by 38 in VN."}, "notes": ["The spectrum is that of independent particles, without local fields or spin–orbit coupling. The free electrons' damping isn't calculated, but taken as 0.1 eV. The transitions between bands are smeared by 0.1 eV, and their lifetimes, which would smooth peaks and dips, are left out.", "A reflectance is a flat surface's at normal incidence, and the colour is that of its mirror reflection in daylight. They and ε are means over polarisations. The film is free-standing and has that mean ε, and the sunlight is AM1.5G. The sphere is far smaller than the wavelength, and a value for a range is a mean over photon energy. The dip is the lowest clear local minimum from 390 to 750 nm, and its place is only rough.", "The lowest plasmon is taken as the first energy at which ε₁ rises through zero with an ε₂ under 2, or under 5 if that zero is sharp. The strongest peak of energy loss can lie far higher. Over 8 eV ε₁ often grazes zero, so the plasmon can be many eV wide, and another zero could have counted. Its energy hasn't been tested against measurement."], "structure": {"cell": {"a": 10.983, "b": 4.66, "c": 7.794, "beta": 133.59}, "sites": [["Sr", "2a", 0, 0, 0], ["Sr", "2a", 0.0957, 0, 0.6065], ["Zn", "2a", 0.3772, 0, 0.5784], ["Zn", "2a", 0.3882, 0, 0.1979], ["Zn", "2a", 0.7181, 0, 0.0448], ["Al", "2a", 0.7117, 0, 0.4021]], "relaxed_in": "r²SCAN", "starting_structure": "a calculated one from the Alexandria database"}, "values": {"unscreened_plasma_energy_of_free_electrons_eV": 3.54, "least_unscreened_plasma_energy_over_polarisations_eV": 2.83, "polarisation_of_plasmon_and_onset": "in the direction in which the crystal conducts best", "lowest_plasmon_eV": 11.1, "interband_onset_eV": null, "reflectance_percent": {"450 nm": 54, "550 nm": 65, "633 nm": 65, "650 nm": 64}, "permittivity_at_633_nm": {"ε1": -9.0, "ε2": 22}, "dip_in_reflectance": {"wavelength_nm": 420, "reflectance_percent": 51}, "interband_ε2": {"0.5 eV": 60, "0.75 eV": 51, "1 eV": 38, "1.25 eV": 24, "1.5 eV": 23, "2 eV": 20, "3 eV": 9.3, "5 eV": 3.8}, "plasmonic_quality_−ε1/ε2_at_633_nm": 0.41, "colour_CIELAB": {"L*": 84, "a*": -3, "b*": 8, "C*": 9}, "sunlight_absorbed_by_an_opaque_piece_percent": 38, "daylight_through_a_10_nm_film_percent": 26, "width_of_hyperbolic_range_eV": 0.0, "absorption_of_a_small_sphere_in_water_um2_per_um3": {"400 to 700 nm": 21, "700 to 1350 nm": 5.1}, "mean_interband_ε2_from_800_to_2500_nm": 38}, "ground_state": {"method": "r²SCAN", "program": "dft", "energy_above_hull_meV_per_atom": 8, "magnetic_order": "none"}, "notes_on_the_results": {"notes": ["The free electrons' plasma energy is 3.54 eV (4.0 along b, 3.7 perpendicular to the bc plane and 2.8 along c). The plasmon is given for light polarised in the direction in which the crystal conducts best. With the transitions between bands, the lowest plasmon lies at 11.10 eV, where that polarisation's ε₁ rises through zero and ε₂, with the free electrons' part, is 0.41.", "Up to 8 eV, the mean ε₂ of the transitions between bands has a local peak of 59 at 0.6 eV. For light polarised in the direction in which the crystal conducts best, the ε₂ of the transitions between bands is already over 1 at 0.3 eV, the lowest energy that is looked at, so no onset is given. A clear window, in which it stays under 1 just above the plasmon, is looked for only where the plasmon lies under 5 eV.", "At 633 nm, depending on the polarisation, the reflectance runs from 62 to 69%, a contrast of 7 points.", "The absorption of a small sphere of it in water has no strong, clear peak between 0.5 and 5 eV, but rises to 128 μm² per μm³ by 5 eV. The sphere's plasmon needs ε₁ near −3.5 and a small ε₂.", "From 0.66 eV to 1.81 eV, ε₁ is negative for one polarisation and positive for another, and that is the widest of several such stretches. But to count as hyperbolic it has to be larger in size than ε₂ in both, and no such range is 0.05 eV wide. Within that stretch it comes nearest at 1.36 eV, where ε is −16 + 24i along b and 10 + 24i at 15° from c."]}, "run_times": {"this_property": ["r²SCAN single point with independent-particle optics (6 atoms, 480 k-points, 240-point k-mesh for the optics, 82 bands, k·p interpolation between the k-points): 96 s on 4 vCPUs (AMD EPYC)."]}}